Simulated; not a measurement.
{"series": "A molecule breaks one of a surface atom's bonds (the etchant: CF₄; the proton's relay: none; the surface: amorphous SiO₂ with 4.1 F per nm²; the site: 1; the atom's end groups at first: F; the kind of bond: one to the solid; the earlier steps' gas: HF)", "what_changes": "the number of earlier steps on that atom", "about": "These values are gathered from the members' own records, and the series may have further members that aren't given here. A pair of members is compared in the methods that have both. The methods disagree on it if two put it in opposite orders, each by more than any stated margin, and it's otherwise too close to tell if one is within that margin. Signs are counted likewise. A percentage is null where the mean size is within the margin. Agreement between methods doesn't show that they're right.", "quantities": [{"quantity": "the barrier from the lowest earlier minimum on the surface to the saddle, in eV", "methods_and_checks": ["Plane-wave PAW DFT on slabs in VASP 6.6.1, with no zero-point terms. A learned potential proposed the structures, r²SCAN+rVV10 converged them, and any other method is a single point on those. Where 17 saddles from the same search were set against experiments, mostly for small molecules on silicon and metals, r²SCAN+rVV10's energy from the gas was off by 0.38 eV on average (70% of their mean size), and too low in 16. Against seven measured activation energies of eliminations from silanes, halodisilanes and germanes in the gas, r²SCAN+rVV10 with zero-point terms was off by 0.18 eV on average (8%), and missed our mark on the changes between like reactions (0.28 eV off, or about 100% of their mean size). On those molecules ωB97M-V (7%) and CCSD(T) (5%) met our marks. The highest step of one atom's removal didn't predict the measured activation energies of eight whole etches of Si and SiO₂, and missed our mark. Three of those, all by halogens or their atoms, had a stage for which no path to a stable product was found, and the other five were off by 0.8 eV on average (about 80%). These checks, and any counts of repeated searches, are from calculations in our DFT code, another code. The quickest 26 of 28 steps that were searched afresh in both codes had the same sort of outcome, though in one a search found only a part of the path. Their r²SCAN+rVV10 barriers and other energies differed by a mean 0.018 eV (under 2%), and by at most 0.05 eV but for two reaction energies (0.13 and 0.28 eV), whose searches probably found different products. The other 2 weren't compared. RPBE has no dispersion term, so can put a state that dispersion binds, as it does a large adsorbed molecule, far too high. The methods' agreement is therefore also counted without it. A value “on a cluster” is a hybrid's on the slab, corrected to the named method on a cluster that is cut from it, and so isn't independent of that hybrid's."], "members": [{"member": "0, (*O)₃SiF, bond to *O (a back bond)", "note": "Its own record lists a doubt.", "r²SCAN+rVV10": 3.32, "CCSD(T) on a cluster": 3.74, "HSE06-D3(BJ)": 3.65, "rev-vdW-DF2": 3.15, "RPBE": 3.61, "ωB97M-V on a cluster": 3.57}, {"member": "1, (*O)₂SiF₂, bond to *O (a back bond)", "note": "Its own record lists a doubt.", "r²SCAN+rVV10": 3.1, "CCSD(T) on a cluster": 3.52, "HSE06-D3(BJ)": 3.43, "rev-vdW-DF2": 3.03, "RPBE": 3.51, "ωB97M-V on a cluster": 3.31}, {"member": "2, (*O)SiF₃, bond to *O (a back bond)", "note": "Its own record lists a doubt.", "r²SCAN+rVV10": 3.48, "CCSD(T) on a cluster": 3.88, "HSE06-D3(BJ)": 3.83, "rev-vdW-DF2": 3.46, "RPBE": 4.2, "ωB97M-V on a cluster": 3.69}], "agreement": {"margin": 0.03, "all methods but CCSD(T) on a cluster and RPBE and ωB97M-V on a cluster": {"on_each_member's_sign": {"agree": 3, "disagree": 0}, "on_each_pair's_order": {"agree": 3, "disagree": 0}}, "all methods": {"on_each_member's_sign": {"agree": 3, "disagree": 0}, "on_each_pair's_order": {"agree": 3, "disagree": 0}}, "HSE06-D3(BJ) against r²SCAN+rVV10": {"on_each_member's_sign": {"agree": 3, "disagree": 0}, "on_each_pair's_order": {"agree": 3, "disagree": 0}, "mean_difference": 0.337, "mean_absolute_difference_as_percent_of_the_mean_size": 10.2, "mean_absolute_difference_in_changes_between_members_as_percent_of_their_mean_size": 5.3}, "rev-vdW-DF2 against r²SCAN+rVV10": {"on_each_member's_sign": {"agree": 3, "disagree": 0}, "on_each_pair's_order": {"agree": 3, "disagree": 0}, "mean_difference": -0.0867, "mean_absolute_difference_as_percent_of_the_mean_size": 2.6, "mean_absolute_difference_in_changes_between_members_as_percent_of_their_mean_size": 39.5}, "CCSD(T) on a cluster against r²SCAN+rVV10": {"on_each_member's_sign": {"agree": 3, "disagree": 0}, "on_each_pair's_order": {"agree": 3, "disagree": 0}, "mean_difference": 0.413, "mean_absolute_difference_as_percent_of_the_mean_size": 12.5, "mean_absolute_difference_in_changes_between_members_as_percent_of_their_mean_size": 5.3}, "RPBE against r²SCAN+rVV10": {"on_each_member's_sign": {"agree": 3, "disagree": 0}, "on_each_pair's_order": {"agree": 3, "disagree": 0}, "mean_difference": 0.473, "mean_absolute_difference_as_percent_of_the_mean_size": 14.3, "mean_absolute_difference_in_changes_between_members_as_percent_of_their_mean_size": 113.2}, "ωB97M-V on a cluster against r²SCAN+rVV10": {"on_each_member's_sign": {"agree": 3, "disagree": 0}, "on_each_pair's_order": {"agree": 3, "disagree": 0}, "mean_difference": 0.223, "mean_absolute_difference_as_percent_of_the_mean_size": 6.8, "mean_absolute_difference_in_changes_between_members_as_percent_of_their_mean_size": 10.5}}}, {"quantity": "the largest rise on the whole way from the reactants to the products, any desorption included, in eV", "methods_and_checks": ["Plane-wave PAW DFT on slabs in VASP 6.6.1, with no zero-point terms. A learned potential proposed the structures, r²SCAN+rVV10 converged them, and any other method is a single point on those. Where 17 saddles from the same search were set against experiments, mostly for small molecules on silicon and metals, r²SCAN+rVV10's energy from the gas was off by 0.38 eV on average (70% of their mean size), and too low in 16. Against seven measured activation energies of eliminations from silanes, halodisilanes and germanes in the gas, r²SCAN+rVV10 with zero-point terms was off by 0.18 eV on average (8%), and missed our mark on the changes between like reactions (0.28 eV off, or about 100% of their mean size). On those molecules ωB97M-V (7%) and CCSD(T) (5%) met our marks. The highest step of one atom's removal didn't predict the measured activation energies of eight whole etches of Si and SiO₂, and missed our mark. Three of those, all by halogens or their atoms, had a stage for which no path to a stable product was found, and the other five were off by 0.8 eV on average (about 80%). These checks, and any counts of repeated searches, are from calculations in our DFT code, another code. The quickest 26 of 28 steps that were searched afresh in both codes had the same sort of outcome, though in one a search found only a part of the path. Their r²SCAN+rVV10 barriers and other energies differed by a mean 0.018 eV (under 2%), and by at most 0.05 eV but for two reaction energies (0.13 and 0.28 eV), whose searches probably found different products. The other 2 weren't compared. RPBE has no dispersion term, so can put a state that dispersion binds, as it does a large adsorbed molecule, far too high. The methods' agreement is therefore also counted without it. A value “on a cluster” is a hybrid's on the slab, corrected to the named method on a cluster that is cut from it, and so isn't independent of that hybrid's."], "members": [{"member": "0, (*O)₃SiF, bond to *O (a back bond)", "note": "Its own record lists a doubt.", "r²SCAN+rVV10": 3.32, "CCSD(T) on a cluster": 3.74, "HSE06-D3(BJ)": 3.65, "rev-vdW-DF2": 3.15, "RPBE": 3.84, "ωB97M-V on a cluster": 3.57}, {"member": "1, (*O)₂SiF₂, bond to *O (a back bond)", "note": "Its own record lists a doubt.", "r²SCAN+rVV10": 3.1, "CCSD(T) on a cluster": 3.52, "HSE06-D3(BJ)": 3.43, "rev-vdW-DF2": 3.03, "RPBE": 3.73, "ωB97M-V on a cluster": 3.31}, {"member": "2, (*O)SiF₃, bond to *O (a back bond)", "note": "Its own record lists a doubt.", "r²SCAN+rVV10": 3.48, "CCSD(T) on a cluster": 3.88, "HSE06-D3(BJ)": 3.83, "rev-vdW-DF2": 3.46, "RPBE": 4.46, "ωB97M-V on a cluster": 3.69}], "agreement": {"margin": 0.03, "all methods but CCSD(T) on a cluster and RPBE and ωB97M-V on a cluster": {"on_each_member's_sign": {"agree": 3, "disagree": 0}, "on_each_pair's_order": {"agree": 3, "disagree": 0}}, "all methods": {"on_each_member's_sign": {"agree": 3, "disagree": 0}, "on_each_pair's_order": {"agree": 3, "disagree": 0}}, "HSE06-D3(BJ) against r²SCAN+rVV10": {"on_each_member's_sign": {"agree": 3, "disagree": 0}, "on_each_pair's_order": {"agree": 3, "disagree": 0}, "mean_difference": 0.337, "mean_absolute_difference_as_percent_of_the_mean_size": 10.2, "mean_absolute_difference_in_changes_between_members_as_percent_of_their_mean_size": 5.3}, "rev-vdW-DF2 against r²SCAN+rVV10": {"on_each_member's_sign": {"agree": 3, "disagree": 0}, "on_each_pair's_order": {"agree": 3, "disagree": 0}, "mean_difference": -0.0867, "mean_absolute_difference_as_percent_of_the_mean_size": 2.6, "mean_absolute_difference_in_changes_between_members_as_percent_of_their_mean_size": 39.5}, "CCSD(T) on a cluster against r²SCAN+rVV10": {"on_each_member's_sign": {"agree": 3, "disagree": 0}, "on_each_pair's_order": {"agree": 3, "disagree": 0}, "mean_difference": 0.413, "mean_absolute_difference_as_percent_of_the_mean_size": 12.5, "mean_absolute_difference_in_changes_between_members_as_percent_of_their_mean_size": 5.3}, "RPBE against r²SCAN+rVV10": {"on_each_member's_sign": {"agree": 3, "disagree": 0}, "on_each_pair's_order": {"agree": 3, "disagree": 0}, "mean_difference": 0.71, "mean_absolute_difference_as_percent_of_the_mean_size": 21.5, "mean_absolute_difference_in_changes_between_members_as_percent_of_their_mean_size": 121.1}, "ωB97M-V on a cluster against r²SCAN+rVV10": {"on_each_member's_sign": {"agree": 3, "disagree": 0}, "on_each_pair's_order": {"agree": 3, "disagree": 0}, "mean_difference": 0.223, "mean_absolute_difference_as_percent_of_the_mean_size": 6.8, "mean_absolute_difference_in_changes_between_members_as_percent_of_their_mean_size": 10.5}}}, {"quantity": "the saddle's energy from the gas, in eV", "methods_and_checks": ["Plane-wave PAW DFT on slabs in VASP 6.6.1, with no zero-point terms. A learned potential proposed the structures, r²SCAN+rVV10 converged them, and any other method is a single point on those. Where 17 saddles from the same search were set against experiments, mostly for small molecules on silicon and metals, r²SCAN+rVV10's energy from the gas was off by 0.38 eV on average (70% of their mean size), and too low in 16. Against seven measured activation energies of eliminations from silanes, halodisilanes and germanes in the gas, r²SCAN+rVV10 with zero-point terms was off by 0.18 eV on average (8%), and missed our mark on the changes between like reactions (0.28 eV off, or about 100% of their mean size). On those molecules ωB97M-V (7%) and CCSD(T) (5%) met our marks. The highest step of one atom's removal didn't predict the measured activation energies of eight whole etches of Si and SiO₂, and missed our mark. Three of those, all by halogens or their atoms, had a stage for which no path to a stable product was found, and the other five were off by 0.8 eV on average (about 80%). These checks, and any counts of repeated searches, are from calculations in our DFT code, another code. The quickest 26 of 28 steps that were searched afresh in both codes had the same sort of outcome, though in one a search found only a part of the path. Their r²SCAN+rVV10 barriers and other energies differed by a mean 0.018 eV (under 2%), and by at most 0.05 eV but for two reaction energies (0.13 and 0.28 eV), whose searches probably found different products. The other 2 weren't compared. RPBE has no dispersion term, so can put a state that dispersion binds, as it does a large adsorbed molecule, far too high. The methods' agreement is therefore also counted without it. A value “on a cluster” is a hybrid's on the slab, corrected to the named method on a cluster that is cut from it, and so isn't independent of that hybrid's."], "members": [{"member": "0, (*O)₃SiF, bond to *O (a back bond)", "note": "Its own record lists a doubt.", "r²SCAN+rVV10": 2.98, "CCSD(T) on a cluster": 3.5, "HSE06-D3(BJ)": 3.42, "rev-vdW-DF2": 2.9, "RPBE": 3.84, "ωB97M-V on a cluster": 3.32}, {"member": "1, (*O)₂SiF₂, bond to *O (a back bond)", "note": "Its own record lists a doubt.", "r²SCAN+rVV10": 2.78, "CCSD(T) on a cluster": 3.33, "HSE06-D3(BJ)": 3.24, "rev-vdW-DF2": 2.81, "RPBE": 3.73, "ωB97M-V on a cluster": 3.12}, {"member": "2, (*O)SiF₃, bond to *O (a back bond)", "note": "Its own record lists a doubt.", "r²SCAN+rVV10": 3.23, "CCSD(T) on a cluster": 3.76, "HSE06-D3(BJ)": 3.72, "rev-vdW-DF2": 3.32, "RPBE": 4.46, "ωB97M-V on a cluster": 3.58}], "agreement": {"margin": 0.03, "all methods but CCSD(T) on a cluster and RPBE and ωB97M-V on a cluster": {"on_each_member's_sign": {"agree": 3, "disagree": 0}, "on_each_pair's_order": {"agree": 3, "disagree": 0}}, "all methods": {"on_each_member's_sign": {"agree": 3, "disagree": 0}, "on_each_pair's_order": {"agree": 3, "disagree": 0}}, "HSE06-D3(BJ) against r²SCAN+rVV10": {"on_each_member's_sign": {"agree": 3, "disagree": 0}, "on_each_pair's_order": {"agree": 3, "disagree": 0}, "mean_difference": 0.463, "mean_absolute_difference_as_percent_of_the_mean_size": 15.5, "mean_absolute_difference_in_changes_between_members_as_percent_of_their_mean_size": 11.1}, "rev-vdW-DF2 against r²SCAN+rVV10": {"on_each_member's_sign": {"agree": 3, "disagree": 0}, "on_each_pair's_order": {"agree": 3, "disagree": 0}, "mean_difference": 0.0133, "mean_absolute_difference_as_percent_of_the_mean_size": 2.2, "mean_absolute_difference_in_changes_between_members_as_percent_of_their_mean_size": 37.8}, "CCSD(T) on a cluster against r²SCAN+rVV10": {"on_each_member's_sign": {"agree": 3, "disagree": 0}, "on_each_pair's_order": {"agree": 3, "disagree": 0}, "mean_difference": 0.533, "mean_absolute_difference_as_percent_of_the_mean_size": 17.8, "mean_absolute_difference_in_changes_between_members_as_percent_of_their_mean_size": 6.7}, "RPBE against r²SCAN+rVV10": {"on_each_member's_sign": {"agree": 3, "disagree": 0}, "on_each_pair's_order": {"agree": 3, "disagree": 0}, "mean_difference": 1.01, "mean_absolute_difference_as_percent_of_the_mean_size": 33.8, "mean_absolute_difference_in_changes_between_members_as_percent_of_their_mean_size": 82.2}, "ωB97M-V on a cluster against r²SCAN+rVV10": {"on_each_member's_sign": {"agree": 3, "disagree": 0}, "on_each_pair's_order": {"agree": 3, "disagree": 0}, "mean_difference": 0.343, "mean_absolute_difference_as_percent_of_the_mean_size": 11.5, "mean_absolute_difference_in_changes_between_members_as_percent_of_their_mean_size": 2.2}}}, {"quantity": "the adsorption energy, in eV", "methods_and_checks": ["Plane-wave PAW DFT on slabs in VASP 6.6.1, with no zero-point terms. A learned potential proposed the structures, r²SCAN+rVV10 converged them, and any other method is a single point on those. Where 17 saddles from the same search were set against experiments, mostly for small molecules on silicon and metals, r²SCAN+rVV10's energy from the gas was off by 0.38 eV on average (70% of their mean size), and too low in 16. Against seven measured activation energies of eliminations from silanes, halodisilanes and germanes in the gas, r²SCAN+rVV10 with zero-point terms was off by 0.18 eV on average (8%), and missed our mark on the changes between like reactions (0.28 eV off, or about 100% of their mean size). On those molecules ωB97M-V (7%) and CCSD(T) (5%) met our marks. The highest step of one atom's removal didn't predict the measured activation energies of eight whole etches of Si and SiO₂, and missed our mark. Three of those, all by halogens or their atoms, had a stage for which no path to a stable product was found, and the other five were off by 0.8 eV on average (about 80%). These checks, and any counts of repeated searches, are from calculations in our DFT code, another code. The quickest 26 of 28 steps that were searched afresh in both codes had the same sort of outcome, though in one a search found only a part of the path. Their r²SCAN+rVV10 barriers and other energies differed by a mean 0.018 eV (under 2%), and by at most 0.05 eV but for two reaction energies (0.13 and 0.28 eV), whose searches probably found different products. The other 2 weren't compared. RPBE has no dispersion term, so can put a state that dispersion binds, as it does a large adsorbed molecule, far too high. The methods' agreement is therefore also counted without it. A value “on a cluster” is a hybrid's on the slab, corrected to the named method on a cluster that is cut from it, and so isn't independent of that hybrid's."], "members": [{"member": "0, (*O)₃SiF, bond to *O (a back bond)", "note": "Its own record lists a doubt.", "r²SCAN+rVV10": -0.33, "CCSD(T) on a cluster": -0.24, "HSE06-D3(BJ)": -0.23, "rev-vdW-DF2": -0.25, "RPBE": 0.23, "ωB97M-V on a cluster": -0.24}, {"member": "1, (*O)₂SiF₂, bond to *O (a back bond)", "note": "Its own record lists a doubt.", "r²SCAN+rVV10": -0.32, "CCSD(T) on a cluster": -0.19, "HSE06-D3(BJ)": -0.18, "rev-vdW-DF2": -0.22, "RPBE": 0.22, "ωB97M-V on a cluster": -0.19}, {"member": "2, (*O)SiF₃, bond to *O (a back bond)", "note": "Its own record lists a doubt.", "r²SCAN+rVV10": -0.25, "CCSD(T) on a cluster": -0.11, "HSE06-D3(BJ)": -0.11, "rev-vdW-DF2": -0.14, "RPBE": 0.26, "ωB97M-V on a cluster": -0.11}], "agreement": {"margin": 0.03, "all methods but CCSD(T) on a cluster and RPBE and ωB97M-V on a cluster": {"on_each_member's_sign": {"agree": 3, "disagree": 0}, "on_each_pair's_order": {"agree": 2, "disagree": 0, "too_close_to_tell": 1}}, "all methods": {"on_each_member's_sign": {"agree": 0, "disagree": 3}, "on_each_pair's_order": {"agree": 1, "disagree": 0, "too_close_to_tell": 2}}, "HSE06-D3(BJ) against r²SCAN+rVV10": {"on_each_member's_sign": {"agree": 3, "disagree": 0}, "on_each_pair's_order": {"agree": 2, "disagree": 0, "too_close_to_tell": 1}, "mean_difference": 0.127, "mean_absolute_difference_as_percent_of_the_mean_size": 42.2, "mean_absolute_difference_in_changes_between_members_as_percent_of_their_mean_size": 50.0}, "rev-vdW-DF2 against r²SCAN+rVV10": {"on_each_member's_sign": {"agree": 3, "disagree": 0}, "on_each_pair's_order": {"agree": 2, "disagree": 0, "too_close_to_tell": 1}, "mean_difference": 0.0967, "mean_absolute_difference_as_percent_of_the_mean_size": 32.2, "mean_absolute_difference_in_changes_between_members_as_percent_of_their_mean_size": 37.5}, "CCSD(T) on a cluster against r²SCAN+rVV10": {"on_each_member's_sign": {"agree": 3, "disagree": 0}, "on_each_pair's_order": {"agree": 2, "disagree": 0, "too_close_to_tell": 1}, "mean_difference": 0.12, "mean_absolute_difference_as_percent_of_the_mean_size": 40.0, "mean_absolute_difference_in_changes_between_members_as_percent_of_their_mean_size": 62.5}, "RPBE against r²SCAN+rVV10": {"on_each_member's_sign": {"agree": 0, "disagree": 3}, "on_each_pair's_order": {"agree": 1, "disagree": 0, "too_close_to_tell": 2}, "mean_difference": 0.537, "mean_absolute_difference_as_percent_of_the_mean_size": 178.9, "mean_absolute_difference_in_changes_between_members_as_percent_of_their_mean_size": 62.5}, "ωB97M-V on a cluster against r²SCAN+rVV10": {"on_each_member's_sign": {"agree": 3, "disagree": 0}, "on_each_pair's_order": {"agree": 2, "disagree": 0, "too_close_to_tell": 1}, "mean_difference": 0.12, "mean_absolute_difference_as_percent_of_the_mean_size": 40.0, "mean_absolute_difference_in_changes_between_members_as_percent_of_their_mean_size": 62.5}}}, {"quantity": "the reaction energy, in eV", "methods_and_checks": ["Plane-wave PAW DFT on slabs in VASP 6.6.1, with no zero-point terms. A learned potential proposed the structures, r²SCAN+rVV10 converged them, and any other method is a single point on those. Where 17 saddles from the same search were set against experiments, mostly for small molecules on silicon and metals, r²SCAN+rVV10's energy from the gas was off by 0.38 eV on average (70% of their mean size), and too low in 16. Against seven measured activation energies of eliminations from silanes, halodisilanes and germanes in the gas, r²SCAN+rVV10 with zero-point terms was off by 0.18 eV on average (8%), and missed our mark on the changes between like reactions (0.28 eV off, or about 100% of their mean size). On those molecules ωB97M-V (7%) and CCSD(T) (5%) met our marks. The highest step of one atom's removal didn't predict the measured activation energies of eight whole etches of Si and SiO₂, and missed our mark. Three of those, all by halogens or their atoms, had a stage for which no path to a stable product was found, and the other five were off by 0.8 eV on average (about 80%). These checks, and any counts of repeated searches, are from calculations in our DFT code, another code. The quickest 26 of 28 steps that were searched afresh in both codes had the same sort of outcome, though in one a search found only a part of the path. Their r²SCAN+rVV10 barriers and other energies differed by a mean 0.018 eV (under 2%), and by at most 0.05 eV but for two reaction energies (0.13 and 0.28 eV), whose searches probably found different products. The other 2 weren't compared. RPBE has no dispersion term, so can put a state that dispersion binds, as it does a large adsorbed molecule, far too high. The methods' agreement is therefore also counted without it. A value “on a cluster” is a hybrid's on the slab, corrected to the named method on a cluster that is cut from it, and so isn't independent of that hybrid's."], "members": [{"member": "0, (*O)₃SiF, bond to *O (a back bond)", "note": "Its own record lists a doubt.", "r²SCAN+rVV10": -1.4, "CCSD(T) on a cluster": -1.32, "HSE06-D3(BJ)": -1.28, "rev-vdW-DF2": -1.33, "RPBE": -0.86, "ωB97M-V on a cluster": -1.31}, {"member": "1, (*O)₂SiF₂, bond to *O (a back bond)", "note": "Its own record lists a doubt. It's to the lowest product found, which is at another bond or site than the path. The path's own is -0.36 eV in r²SCAN+rVV10.", "r²SCAN+rVV10": -0.54, "HSE06-D3(BJ)": -0.25, "rev-vdW-DF2": -0.41, "RPBE": 0.29}, {"member": "2, (*O)SiF₃, bond to *O (a back bond)", "note": "Its own record lists a doubt.", "r²SCAN+rVV10": -0.08, "CCSD(T) on a cluster": 0.02, "HSE06-D3(BJ)": 0.08, "rev-vdW-DF2": -0.12, "RPBE": -0.14, "ωB97M-V on a cluster": 0.04}], "agreement": {"margin": 0.03, "all methods but CCSD(T) on a cluster and RPBE and ωB97M-V on a cluster": {"on_each_member's_sign": {"agree": 2, "disagree": 1}, "on_each_pair's_order": {"agree": 3, "disagree": 0}}, "all methods": {"on_each_member's_sign": {"agree": 1, "disagree": 2}, "on_each_pair's_order": {"agree": 2, "disagree": 1}}, "HSE06-D3(BJ) against r²SCAN+rVV10": {"on_each_member's_sign": {"agree": 2, "disagree": 1}, "on_each_pair's_order": {"agree": 3, "disagree": 0}, "mean_difference": 0.19, "mean_absolute_difference_as_percent_of_the_mean_size": 28.2, "mean_absolute_difference_in_changes_between_members_as_percent_of_their_mean_size": 12.9}, "rev-vdW-DF2 against r²SCAN+rVV10": {"on_each_member's_sign": {"agree": 3, "disagree": 0}, "on_each_pair's_order": {"agree": 3, "disagree": 0}, "mean_difference": 0.0533, "mean_absolute_difference_as_percent_of_the_mean_size": 11.9, "mean_absolute_difference_in_changes_between_members_as_percent_of_their_mean_size": 12.9}, "RPBE against r²SCAN+rVV10": {"on_each_member's_sign": {"agree": 2, "disagree": 1}, "on_each_pair's_order": {"agree": 2, "disagree": 1}, "mean_difference": 0.437, "mean_absolute_difference_as_percent_of_the_mean_size": 70.8, "mean_absolute_difference_in_changes_between_members_as_percent_of_their_mean_size": 67.4}, "CCSD(T) on a cluster against r²SCAN+rVV10": {"on_each_member's_sign": {"agree": 1, "disagree": 0, "too_close_to_tell": 1}, "on_each_pair's_order": {"agree": 1, "disagree": 0}, "mean_difference": 0.09, "mean_absolute_difference_as_percent_of_the_mean_size": 12.2, "mean_absolute_difference_in_changes_between_members_as_percent_of_their_mean_size": 1.5}, "ωB97M-V on a cluster against r²SCAN+rVV10": {"on_each_member's_sign": {"agree": 1, "disagree": 1}, "on_each_pair's_order": {"agree": 1, "disagree": 0}, "mean_difference": 0.105, "mean_absolute_difference_as_percent_of_the_mean_size": 14.2, "mean_absolute_difference_in_changes_between_members_as_percent_of_their_mean_size": 2.3}}}]}